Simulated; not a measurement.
{"formula": "MnPdZn2", "space_group": "I4/mmm", "property": "magnetic moments under pressure", "method": {"name": "r²SCAN, from cells of slightly less and more volume with the shape and atoms relaxed, at 0 K", "program": "dft", "known_error": "In our tests of r²SCAN on three strongly magnetic metals, the net moment's fall with pressure was within 12% of the measured one in two of them, but three times too small in YFe₂, and in 29 crystals whose d ln m/d ln V was 1 or more, another meta-GGA found no magnetic order in half, and typically differed by a factor of two in the rest."}, "notes": ["The remaining notes are on the crystal's structure and ground state.", "r²SCAN can give a metal moments that are too large, or that the real one lacks, and can choose the wrong order."], "caution": "The crystal's structure or ground state is in some doubt; see the notes after the results.", "structure": {"cell": {"a": 3.867, "c": 7.594}, "sites": [["Mn", "2a", 0, 0, 0], ["Pd", "2b", 0, 0, 0.5], ["Zn", "4d", 0, 0.5, 0.25]], "relaxed_in": "r²SCAN", "starting_structure": "a calculated one from the Open Quantum Materials Database"}, "values": {"log_moment_slope_with_log_volume": 0.4, "hydrostatic_bulk_modulus_GPa": 124}, "ground_state": {"method": "r²SCAN", "program": "dft", "energy_above_hull_meV_per_atom": 0, "magnetic_order": "antiferromagnetic"}, "notes_on_the_results": {"notes": ["With 2% less and more volume (steps of 0.02 in ln V), and the shape and atoms relaxed, in the same magnetic order, the pressure changes by +2.60 and −2.35 GPa, which is a bulk modulus of 124 GPa. Each 1% of volume changes a by 0.24% and c by 0.51%.", "The integral of the spin density's size, which is 1.12 μB per atom, changes by −0.82% when squeezed and by +0.79% when stretched, so d ln m/d ln V is 0.40.", "The remaining notes are on the crystal's structure and ground state.", "In its magnetic order, a distortion strains the crystal by up to 1.9% and shifts atoms by up to 0.03 Å, which is averaged out in the structure that is given."]}, "run_times": {"this_property": ["r²SCAN relaxation in a fixed cell, 6 runs (16 atoms, 400 k-points, spin-polarised): from 37 s (1 step) to 72 s (2 steps) on 16 vCPUs (Intel Xeon), summing to 5.5 min."]}}